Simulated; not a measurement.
{"formula": "ZrVO4", "space_group": "P2/c", "property": "lattice thermal conductivity", "of": {"temperature_K": 600}, "method": {"name": "the phonons' Boltzmann equation with three-phonon, four-phonon and isotope scattering but none by spins, and wave-like tunnelling between branches, on forces from r²SCAN+U", "program": "The DFT code, phono3py 4.13 and FourPhonon 1.3, with our own scripts for the force constants", "known_error": "In our test of r²SCAN near 300 K on 44 crystals that are bonded in three dimensions, it lay typically 13% above single crystals' measured values and 50% above polycrystals', and one in ten was off by a factor of 2. None of those was a metal or a magnet, or held hydrogen."}, "notes": ["The crystal is taken as perfectly ordered, and any mixing of its elements on one kind of site, as in a solid solution, would usually lower the conductivity, and greatly if their masses differ widely.", "The conductivity is a mean over directions, for the perfect lattice as it is at 0 K, whether or not that survives to this temperature.", "The force constants were fitted to the forces in 58 randomly displaced supercells, with Born charges found by perturbation theory with PBEsol+U, on the crystal as relaxed in that, with a U of 2.4 eV on V.", "The forces are those of the antiferromagnetic state that was calculated, at 0 K. Heat that the spins carry is left out, and so is their scattering of phonons. That scattering would lower the lattice's part, above all where the spins are disordered. In our test at 300 K, MnF₂, MnO and MnTe, and NiO and Fe₂O₃ with a U, came out at 0.7 to 1.4 times their measured conductivities, but Cr₂O₃ at 3.4 times.", "The strongest bonds set the cubic forces' share, which says little of a loosely held atom.", "The carriers' medians are weighted by the heat that each mode carries, and that of the free path needn't be the product of the other two. These medians follow whichever modes still carry the heat, so more scattering can raise them.", "Branches are counted from the lowest at each wavevector.", "The phonons' mesh has 729 wavevectors, and a listed mode's share of the heat is that of all its equivalent wavevectors together. The modes nearest Γ also stand for the longer waves that the mesh misses, so their shares, and those of the lowest frequencies, depend on the mesh.", "Tunnelling between branches is in the conductivity, and is left out of the shares of the heat and of the medians.", "The grains' walls are taken to scatter every phonon. The values by axis within one grain have the bulk crystal's tunnelling.", "An element's sites are numbered in the order in which the structure lists them.", "The heat capacity and the diffusivity too are the vibrations' alone.", "Wavevectors q are in the reciprocal axes of the conventional cell.", "The remaining notes are on the crystal's structure and ground state.", "r²SCAN+U can choose the wrong magnetic order, or give one to a crystal that really has none.", "A U can give moments to a compound with one d electron that really has none, as it does the metal SrVO₃, and VO₂, whose ions really pair."], "structure": {"cell": {"a": 4.865, "b": 5.153, "c": 5.022, "beta": 97}, "sites": [["Zr", "2e", 0, 0.2387, 0.25], ["V", "2f", 0.5, 0.6963, 0.25], ["O", "4g", 0.2377, 0.0811, 0.5958], ["O", "4g", 0.2548, 0.4345, 0.9836]], "relaxed_in": "r²SCAN+U (U = 1 eV on V)", "starting_structure": "a calculated one from the Alexandria database"}, "values": {"conductivity_W_per_m_K": 4.6, "conductivity_by_axis_W_per_m_K": {"a": 4.9, "b": 3.4, "c": 5.3}, "principal_conductivities_W_per_m_K": [3.4, 4.8, 5.5], "isotopically_pure_conductivity_W_per_m_K": 4.6, "conductivity_in_100_nm_grains_W_per_m_K": 3.9, "conductivity_by_axis_within_one_100_nm_grain_W_per_m_K": {"a": 4.0, "b": 3.0, "c": 4.5}, "frequency_below_which_heat_is_carried_in_100_nm_grains_cm-1": {"50%": 122, "90%": 425}, "percent_of_heat_by_the_lowest_three_branches_in_100_nm_grains": 63, "lattice_thermal_diffusivity_mm2_per_s": 1.3, "isochoric_heat_capacity_MJ_per_m3_K": 3.64, "heat_carriers": {"median_free_path_nm": 9.7, "median_speed_km_per_s": 3.9, "median_lifetime_ps": 2.1, "percent_of_heat_capacity_that_carries_half_the_heat": 1.0}, "frequency_below_which_heat_is_carried_cm-1": {"50%": 103, "90%": 369}, "percent_of_heat_by_frequency_cm-1": {"0 to 100": 49, "100 to 200": 27, "200 to 300": 10, "300 to 400": 5, "400 to 500": 3, "500 to 600": 2, "over 600": 4}, "percent_of_heat_by_branch": {"1": 18, "2": 27, "3": 24, "4": 2, "5": 3, "6": 4, "7 to 36": 22}, "modes_that_carry_the_most_heat": [{"branch": 3, "at": "q = (1/9, 0, 0)", "equivalent_wavevectors": 2, "frequency_cm-1": 68, "speed_km_per_s": 8.7, "lifetime_ps": 13, "percent_of_heat": 4.6}, {"branch": 3, "at": "q = (0, 0, 1/9)", "equivalent_wavevectors": 2, "frequency_cm-1": 64, "speed_km_per_s": 8.6, "lifetime_ps": 12, "percent_of_heat": 3.9}, {"branch": 3, "at": "q = (0, 1/9, 1/9)", "equivalent_wavevectors": 4, "frequency_cm-1": 83, "speed_km_per_s": 7.8, "lifetime_ps": 3.8, "percent_of_heat": 1.8}, {"branch": 2, "at": "q = (1/9, 0, 1/9)", "equivalent_wavevectors": 2, "frequency_cm-1": 55, "speed_km_per_s": 4.8, "lifetime_ps": 21, "percent_of_heat": 1.7}, {"branch": 2, "at": "q = (1/9, 1/9, 0)", "equivalent_wavevectors": 4, "frequency_cm-1": 48, "speed_km_per_s": 4.5, "lifetime_ps": 10, "percent_of_heat": 1.6}, {"branch": 2, "at": "q = (1/9, 1/9, 1/9)", "equivalent_wavevectors": 4, "frequency_cm-1": 63, "speed_km_per_s": 4.4, "lifetime_ps": 11, "percent_of_heat": 1.4}, {"branch": 2, "at": "q = (0, 0, 1/9)", "equivalent_wavevectors": 2, "frequency_cm-1": 31, "speed_km_per_s": 4.1, "lifetime_ps": 18, "percent_of_heat": 1.4}, {"branch": 3, "at": "q = (1/9, 0, −1/9)", "equivalent_wavevectors": 2, "frequency_cm-1": 83, "speed_km_per_s": 7.9, "lifetime_ps": 5.1, "percent_of_heat": 1.3}], "heat_capacity_weighted_anharmonic_linewidth_percent_of_frequency": 4.0, "cubic_forces_at_classical_thermal_displacements_percent_of_harmonic": 18, "four_phonon_percent_of_heat_carrying_phonons_scattering": 8, "tunnelling_percent_of_conductivity": 18}, "ground_state": {"method": "r²SCAN+U", "program": "dft", "energy_above_hull_meV_per_atom": 5, "magnetic_order": "antiferromagnetic"}, "notes_on_the_results": {"notes": ["The direction of the lowest principal value lies along b.", "The conductivity would be 7% higher without four-phonon scattering, and unchanged in the relaxation-time approximation.", "Our own correction for the longest sound waves, which phono3py's mesh samples poorly, gives 11% of the conductivity.", "Tunnelling isn't calculated again for the mean values without four-phonon scattering, with one isotope of each element and in grains, but is held at 0.81 W/(m K).", "By the fitted force constants, the lowest optical mode at Γ is 151 cm⁻¹, with 84% of its kinetic energy on Zr; and the lowest mode of the waves that double the cell, at q = (0, 1/2, 0), is 99 cm⁻¹, moving the atoms mostly along c, with 45% of its kinetic energy on V, 39% on Zr and 16% on O (16% on O2).", "A separate calculation of its harmonic spectrum, by frozen waves, found no imaginary mode at its own wavevectors."]}, "run_times": {"this_property": ["Drawing of randomly displaced supercells: 5 s on 4 vCPUs (Intel Xeon).", "r²SCAN+U single point, 11 runs (spin-polarised): from 4 s (72 atoms, 12 k-points) to 7 s (120 atoms, 12 k-points) on one H100 GPU, summing to 59 s.", "r²SCAN+U single point, 45 runs (spin-polarised): from 36 s (72 atoms, 12 k-points) to 3.5 min (120 atoms, 12 k-points) on 16 vCPUs, summing to 74 min.", "r²SCAN+U single point, 6 runs (spin-polarised): from 2.1 min (72 atoms, 12 k-points) to 8.4 min (120 atoms, 2×2×2 k-mesh) on 4 vCPUs, summing to 24 min.", "PBEsol+U single point, 2 runs (24 atoms, spin-polarised): 9 s (24 k-points, light settings) and 15 s (40 k-points) on 4 vCPUs (Intel Xeon).", "PBEsol+U single point, 3 runs (24 atoms, spin-polarised): from 4 s (24 k-points, light settings) to 27 s (168 k-points) on 16 vCPUs, summing to 36 s.", "PBEsol+U search for the lowest filling of the orbitals, 2 runs (24 atoms, 12 k-points, spin-polarised, light settings): 10 s each on 4 vCPUs (AMD EPYC).", "PBEsol+U relaxation (24 atoms, 40 k-points, spin-polarised, 6 steps): 9 s on 16 vCPUs (AMD EPYC).", "PBEsol+U single point with band energies (24 atoms, 168 k-points, bands at 90 k-points, spin-polarised): 4 s on one H100 GPU.", "PBEsol+U single point with band energies (24 atoms, 168 k-points, bands at 10 k-points, spin-polarised): 7 s on 16 vCPUs (AMD EPYC 9R05).", "PBEsol+U DFPT permittivity and Born charges with their ground state (24 atoms, 90 k-points, 144-point k-mesh for the field's response in a reduced basis, spin-polarised): 4.5 min on 16 vCPUs (AMD EPYC).", "phono3py and FourPhonon, phonon Boltzmann transport with three-phonon scattering and randomly sampled four-phonon processes, after a fit of force constants to given forces (12 atoms, 729 three-phonon q-points): 9.9 min on 16 vCPUs (Intel Xeon).", "Together these used 25 vCPU-hours and 63 s of an H100."]}}